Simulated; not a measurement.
{"formula": "BaRu4P12", "space_group": "Im-3", "property": "optical response and colour of a metal", "method": {"name": "r²SCAN", "program": "dft", "known_error": "In our tests on 21 metals, its reflectance near 633 nm missed the measured one by 4 percentage points in the median, but by 19 to 28 in copper, TiN and AuAl₂, and in an earlier test by 38 in VN."}, "notes": ["The spectrum is that of independent particles, without local fields or spin–orbit coupling. The free electrons' damping isn't calculated, but taken as 0.1 eV. The transitions between bands are smeared by 0.1 eV, and their lifetimes, which would smooth peaks and dips, are left out.", "A reflectance is a flat surface's at normal incidence, and the colour is that of its mirror reflection in daylight. They and ε are means over polarisations. The film is free-standing and has that mean ε, and the sunlight is AM1.5G. The sphere is far smaller than the wavelength, and a value for a range is a mean over photon energy.", "The lowest plasmon is taken as the first energy at which ε₁ rises through zero with an ε₂ under 2, or under 5 if that zero is sharp."], "structure": {"cell": {"a": 8.126}, "sites": [["Ba", "2a", 0, 0, 0], ["Ru", "8c", 0.25, 0.25, 0.25], ["P", "24g", 0, 0.1446, 0.3609]], "relaxed_in": "r²SCAN", "starting_structure": "a guess, made by putting other elements into another crystal's structure, and relaxing or resizing it with learned potentials"}, "values": {"unscreened_plasma_energy_of_free_electrons_eV": 1.74, "lowest_plasmon_eV": null, "interband_onset_eV": null, "reflectance_percent": {"450 nm": 43, "550 nm": 39, "633 nm": 34, "650 nm": 33}, "permittivity_at_633_nm": {"ε1": 13, "ε2": 3.6}, "interband_ε2": {"0.5 eV": 26, "0.75 eV": 23, "1 eV": 14, "1.25 eV": 8.5, "1.5 eV": 6.9, "2 eV": 3.6, "3 eV": 14, "5 eV": 17}, "colour_CIELAB": {"L*": 68, "a*": -2, "b*": -6, "C*": 7}, "sunlight_absorbed_by_an_opaque_piece_percent": 61, "daylight_through_a_10_nm_film_percent": 43, "absorption_of_a_small_sphere_in_water_um2_per_um3": {"400 to 700 nm": 3.8, "700 to 1350 nm": 5.2}, "mean_interband_ε2_from_800_to_2500_nm": 15}, "ground_state": {"method": "r²SCAN", "program": "dft", "energy_above_hull_meV_per_atom": 32, "magnetic_order": "none"}, "notes_on_the_results": {"notes": ["The mean ε₁ first rises through zero at 0.26 eV, but with an ε₂ of 37 that is too damped to count as a plasmon. The mean ε has no plasmon up to 22 eV.", "Up to 8 eV, the mean ε₂ of the transitions between bands has local peaks of 27 at 0.5 eV, 23 at 3.7 eV, 24 at 4.4 eV and 11 at 6.9 eV. It is already over 1 at 0.3 eV, the lowest energy that is looked at, so no onset is given.", "Between 0.5 and 5 eV, a small sphere of it in water absorbs with its most prominent peak at 1.08 eV, where its cross-section for each volume is 6.7 μm² per μm³ and ε is 4.8 + 11i. By 5 eV that cross-section has risen further, to 32. The sphere's plasmon needs ε₁ near −3.5 and a small ε₂."]}, "run_times": {"this_property": ["r²SCAN single point with independent-particle optics (17 atoms, 6×6×6 k-mesh, 174 bands, k·p interpolation between the k-points): 67 s on 4 vCPUs (AMD EPYC)."]}}